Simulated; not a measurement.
{"title": "Ir dissolved in AuAl₂", "series": ["Guests in AuAl₂, on the Al site", "Guests in AuAl₂, on the Au site", "Ir in intermetallic compounds, on a host atom's site"], "method": "Plane-wave PAW DFT in our DFT code, in a neutral periodic cell of the ideal crystal, of fixed size, at 0 K, with no zero-point energy or spin–orbit coupling. The learned potential PET-MAD-S 1.6 proposed starting structures, and gives none of the values. r²SCAN relaxed them with quicker settings: a 2×2×2 k-mesh, a smearing of 0.2 eV, coarser grids, larger cores for a host's late metals, and plane waves that fade out around 390 eV. r²SCAN's energies are single points at those structures, on a 6×6×6 mesh (interpolated from a coarser one) with that cutoff at 570 eV and a search for lower electronic and magnetic states, and are extrapolated from a smearing of 0.1 eV to none. PBEsol, RPBE and optB86b-vdW gave single points on the coarse mesh, with spin only where r²SCAN has moments and with those structures stretched to each one's own lattice, and take r²SCAN's correction for the mesh.", "definitions": "A solution energy is that of putting one guest atom in the crystal, and is positive where that costs energy. The guest comes from face-centred cubic Ir. A removed host atom goes to a reservoir at either of two limits. Each is where the host meets that pure element (face-centred cubic Au; face-centred cubic Al) or, if that comes first, where the other element's vacancies cost nothing. Each method has its own limits, which are named as in r²SCAN. These are outer bounds, which ignore antisites, the host's other compounds and any that the guest would form. A relaxation volume is by how much the defect would swell a free crystal, from the cell's pressure. The strain energy is roughly what that swelling would take off the solution energy, and hasn't been taken off. A route's highest saddle includes the making of any vacancy, and so is its activation energy in equilibrium, along its easiest direction. Routes and sites that aren't listed aren't compared, and may be lower.", "known_errors": "These solution energies haven't been checked against measurements. In compounds, activation energies were on average 51% off the measured ones, and 9 of 10 were too high. That misses our mark for the values. In tests, a final mesh 1.6 times as dense moved 9 solution energies by 0.03 eV on average (0.9% of their size, and 0.06 eV at most). Cells of twice the size moved 15 solution energies by 0.05 eV on average (1.4% of their size, and 0.19 eV at most). VASP in our DFT code's place moved 9 solution energies by 0.01 eV on average (0.3% of their size, and 0.03 eV at most).", "doubts": ["Some of these results are doubtful; see the notes after them."], "host": {"name": "AuAl₂", "structure": "fluorite", "space_group": "Fm-3m (225)", "r²SCAN lattice constants, Å": [6.012, 6.012, 6.012], "r²SCAN bulk modulus, GPa": 118, "supercell": "96 sites, at least 12.02 Å from their images", "formation energy, eV per atom": {"r²SCAN": -0.48, "PBEsol": -0.45, "RPBE": -0.42, "optB86b-vdW": -0.44}, "r²SCAN mean Bader charges, e": {"Au": -3.81, "Al": 1.9}, "r²SCAN chemical potentials, in eV from the pure elements'": {"Au-rich": {"Au": 0.0, "Al": -0.73}, "Al-rich": {"Au": -1.45, "Al": 0.0}}}, "sites": {"on the Au site": {"solution energy, eV": {"against pure Au": {"r²SCAN": -1.11, "PBEsol": -0.89, "RPBE": -1.21, "optB86b-vdW": -1.1}, "Au-rich": {"r²SCAN": -1.11, "PBEsol": -0.89, "RPBE": -1.21, "optB86b-vdW": -1.1}, "Al-rich": {"r²SCAN": -2.56, "PBEsol": -2.25, "RPBE": -2.47, "optB86b-vdW": -2.42}}, "agreement": "r²SCAN, PBEsol, RPBE and optB86b-vdW put its value against pure Au from -1.21 to -0.89 eV, a spread of 29% of r²SCAN's value.", "in r²SCAN": {"guest's nearest atoms' distances, Å": {"Al": [2.52, 2.52, 2.52, 2.52, 2.52, 2.52, 2.52, 2.52]}, "guest's Bader charge, e": -5.01, "guest's Bader volume, Å³": 42.6, "guest's moment, μB": 0.0, "relaxation volume, Å³": -2.6, "those distances in the perfect crystal, Å": {"Al": [2.6, 2.6, 2.6, 2.6, 2.6, 2.6, 2.6, 2.6]}, "guest's distance from the site, Å": 0.0, "largest move of a host atom, Å": 0.09, "strain energy of the fixed cell, eV": 0.0, "atoms around the guest (x y z from it, Å)": "Al 1.45 -1.45 -1.45; Al 1.45 -1.45 1.45; Al -1.45 1.45 -1.45; Al -1.45 -1.45 -1.45; Al 1.45 1.45 -1.45; Al -1.45 -1.45 1.45; Al 1.45 1.45 1.45; Al -1.45 1.45 1.45"}}, "on the Al site": {"solution energy, eV": {"against pure Al": {"r²SCAN": 1.72, "PBEsol": 1.7, "RPBE": 1.45, "optB86b-vdW": 1.61}, "Au-rich": {"r²SCAN": 1.0, "PBEsol": 1.03, "RPBE": 0.83, "optB86b-vdW": 0.95}, "Al-rich": {"r²SCAN": 1.72, "PBEsol": 1.7, "RPBE": 1.45, "optB86b-vdW": 1.61}}, "agreement": "r²SCAN, PBEsol, RPBE and optB86b-vdW put its value against pure Al from 1.45 to 1.72 eV, a spread of 16% of r²SCAN's value.", "in r²SCAN": {"guest's nearest atoms' distances, Å": {"Au": [2.71, 2.71, 2.71, 2.71], "Al": [2.89, 2.9, 2.9, 2.9, 2.91, 2.91]}, "guest's Bader charge, e": -0.87, "guest's Bader volume, Å³": 24.9, "guest's moment, μB": 0.0, "relaxation volume, Å³": -0.7, "those distances in the perfect crystal, Å": {"Au": [2.6, 2.6, 2.6, 2.6], "Al": [3.01, 3.01, 3.01, 3.01, 3.01, 3.01]}, "guest's distance from the site, Å": 0.01, "largest move of a host atom, Å": 0.11, "strain energy of the fixed cell, eV": 0.0, "atoms around the guest (x y z from it, Å)": "Au -1.56 -1.56 1.57; Au 1.56 1.56 1.57; Au -1.56 1.57 -1.56; Au 1.57 -1.56 -1.56; Al 0.00 0.00 -2.89; Al 0.00 -2.90 0.01; Al -2.90 0.00 0.01; Al 2.90 0.00 0.00; Al 0.00 2.91 0.00; Al 0.00 0.00 2.91"}}}, "compared": {"Au-rich": {"lowest of these sites": {"r²SCAN": "Au site", "PBEsol": "Au site", "RPBE": "Au site", "optB86b-vdW": "Au site"}, "each route's highest saddle over the guest on its lowest site, eV": {"by Al vacancies": {"r²SCAN": 3.98, "PBEsol": 3.69, "RPBE": 3.42, "optB86b-vdW": 3.63}}}, "Al-rich": {"lowest of these sites": {"r²SCAN": "Au site", "PBEsol": "Au site", "RPBE": "Au site", "optB86b-vdW": "Au site"}, "each route's highest saddle over the guest on its lowest site, eV": {"by Al vacancies": {"r²SCAN": 6.89, "PBEsol": 6.4, "RPBE": 5.92, "optB86b-vdW": 6.27}}}}, "notes_on_the_results": {"doubts": ["The route by Al vacancies has doubts, which its own record lists."]}, "run_times": ["r²SCAN relaxation of the perfect supercell, in our DFT code (96 atoms): 43 s on 16 vCPUs (AMD EPYC).", "r²SCAN single points at the full cutoff, on the fine mesh with a search for lower electronic states, and on the coarse mesh, in our DFT code, 3 runs (96 atoms): 29 to 33 s each on one H100.", "single points in PBEsol, RPBE, optB86b-vdW, in our DFT code, 3 runs (96 atoms): 9 to 20 s each on one H100.", "relaxations of a reference crystal or molecule in each functional, in our DFT code, 8 runs (1 to 3 atoms): 6 to 31 s each on 8 vCPUs (AMD EPYC, Intel Xeon, Intel Xeon 6975P-C).", "a search for single sites' forms with the learned potential PET-MAD-S 1.6, which only proposes structures, 2 runs (96 atoms): 68 to 83 s each on 4 vCPUs (AMD EPYC).", "r²SCAN relaxations of one site, in our DFT code, 2 runs (96 atoms): 117 to 138 s each on 8 vCPUs (AMD EPYC 9755)."]}